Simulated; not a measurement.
{"formula": "PbB4O7", "space_group": "Pmn2_1", "property": "point defect", "of": {"defect": "V on Pb's site"}, "method": {"name": "r²SCAN supercell at one k-point, searched from several starting structures in PBEsol, corrected for its size, and set against HSE06's band edges", "program": "VASP 6.6.1, with our DFT code for the band edges and the permittivity, and pydefect 0.10.1 for the correction", "known_error": "Twenty-nine levels of Ti to Cu, nearly all in tetrahedral semiconductors, were 0.2 eV from measured ones on average, but both in gaps of over 3.5 eV were 0.8 too high; formation energies were 0.5 eV off for Schottky and Frenkel pairs, nearly all in halides, and a like calculation of neutral oxygen vacancies was 0.8 eV off."}, "notes": ["Charges from +3 to −3 were calculated, in a supercell of 120 atoms whose images lie 9.6 Å apart. There, at one mean-value k-point, away from Γ, VASP relaxed 42 defect structures with PBEsol, and then, with r²SCAN, the best at each charge that the defect held. A relaxation stops, often at its first step in the second functional, once it is predicted to gain under 4 meV more in the first or 8 meV in the second, and that gain is counted. One that runs out of steps may have up to 50 meV left. The size correction (after Kumagai and Oba) uses a static permittivity of 12 to 22 by axis.", "The band edges are HSE06's, by our DFT code, 5.6 eV apart. Aligned by the mean electrostatic potential, HSE06's valence-band top lies 0.65 eV below r²SCAN's, and its conduction-band bottom 0.17 eV above r²SCAN's, whose gap is 4.80 eV with the supercell's settings. These values leave out spin–orbit coupling, which narrows the ground state's gap by 0.58 eV. Unless it is said below, a deep level stays put while those edges move, so its depth changes by that edge's shift.", "Only the nearest neighbours are listed, so longer bonds may be left out.", "The remaining notes are on the crystal's structure and ground state.", "The gap in r²SCAN is typically 20 to 30% too narrow, by our tests.", "With spin–orbit coupling a gap in r²SCAN is usually too narrow, so it needn't be nearer the real one than the gap without."], "caution": "Some of these results are doubtful; see the notes after them.", "values": {"stable_charges": null, "transition_levels": null, "formation_energy_with_fermi_level_at_valence_band_top_eV": null, "formation_energy_with_fermi_level_in_mid_gap_eV": null}, "structure": {"cell": {"a": 10.858, "b": 4.46, "c": 4.249}, "sites": [["Pb", "2a", 0, 0.1962, 0], ["B", "4b", 0.1221, 0.6741, 0.4926], ["B", "4b", 0.2485, 0.8233, 0.9653], ["O", "2a", 0, 0.7641, 0.3852], ["O", "4b", 0.1367, 0.7304, 0.8245], ["O", "4b", 0.1446, 0.3609, 0.419], ["O", "4b", 0.2194, 0.872, 0.3197]], "relaxed_in": "r²SCAN", "starting_structure": "a measured one from the Crystallography Open Database"}, "ground_state": {"method": "r²SCAN", "program": "our DFT code", "energy_above_hull_meV_per_atom": 0, "magnetic_order": "none"}, "notes_on_the_results": {"notes": ["The defect's levels aren't settled, since at a charge of +3 and −1 a run didn't finish or didn't settle.", "The study goes on without counting those runs of the defect, so none of the numbers below is settled. That leaves no calculated state at a charge of −1, though one there may be stable. It may lie far lower, so any formation energy below may be far too high, and any charge beyond those that were calculated is a guess. As the Fermi level rises through the gap, the defect's charge goes from +1 to 0. (+1/0) lies 1.73 eV above the valence-band top and 3.89 eV below the conduction-band bottom.", "At a charge of +1, with two unpaired electrons and 95% of the atoms' spin on one V, it has 5 O at 1.93 to 2.08 Å, where Pb had 10 O at 2.48 to 3.02 Å (of which 5 O are now 3.22 to 3.67 Å away), and lies 1.2 Å off the site. At a charge of 0, with three unpaired electrons and 98% of the atoms' spin on one V, it has 5 O at 2.04 to 2.32 Å, where Pb had 10 O at 2.48 to 3.02 Å (of which 5 O are now 3.28 to 3.36 Å away), and lies 0.5 Å off the site.", "Formation energy, not settled: 1.01 eV with the Fermi level in mid-gap (−0.72 eV at the valence-band top and 1.01 eV at the conduction-band bottom), under the conditions of growth that favour the defect most, with chemical potentials, counted from the elements at 0 K, of −1.36 eV for V and 0.00 eV for Pb, in equilibrium with elemental Pb, solid B₂O₃ from the Materials Project and solid VBO₃ from the Materials Project. Where the energy is below zero, the defect would form until it had moved the Fermi level.", "At a charge of +1 the defect can capture an electron from the conduction-band bottom, which frees 3.89 eV. Its luminescence isn't settled, since its levels aren't, so these numbers are only for information. The atoms then move, by 13.0 amu^½ Å in mass-weighted distance, and give 1.36 eV to phonons, so the emission peaks at 2.54 eV. Of that relaxation, 0.40 eV is the correction for the cell's size, mostly for the ions' polarisation beyond it. The motion and its forces are only those within the cell. By the forces that set off that motion, the phonons' mean energy is 85 meV, and so the Huang–Rhys factor is 16. That makes the band 0.80 eV wide at half its height in the cold, and 0.83 eV at 300 K. The two states' parabolas cross 1.2 eV up, which is the classical barrier to capture without light. Any error in HSE06's gap passes into these energies.", "At a charge of +3 at least one starting structure didn't settle, or rearranged the whole cell, and is left out. Where V has a partly filled d or f shell, its levels are less sure, since r²SCAN misplaces such a shell. At a charge of +3 a state with two unpaired electrons lay lowest in PBEsol, but had some of its charge in a band. So the one that was kept, with no unpaired electrons, may be an excited state, and that charge more stable than it seems."]}, "run_times": {"this_property": ["Our DFT code, r²SCAN single point (24 atoms, 60 k-points): 11 s on 4 vCPUs (AMD EPYC).", "Our DFT code, HSE06 single point with band energies (24 atoms, 36 k-points, bands at 3 k-points): 42 s on 16 vCPUs (AMD EPYC).", "Our DFT code, r²SCAN single point with band energies (24 atoms, 147 k-points, bands at 4 k-points): 23 s on 4 vCPUs (Intel Xeon).", "Our DFT code, r²SCAN DFPT Γ-point phonons, permittivity and Born charges with their ground state (24 atoms, 60 k-points, further k-points of its own for the field's response): 50 s on 16 vCPUs (AMD EPYC).", "pydefect, finite-size charge corrections, 41 runs: 1 to 3 s each on 4 vCPUs, summing to 86 s.", "Its runs, timed or not, include those on the perfect crystal, and any on an element, but not those behind its hull of competing phases."]}}